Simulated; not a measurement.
{"formula": "WMo2Te2Se4", "space_group": "P3m1", "property": "electric field gradients and quadrupole couplings", "method": {"name": "r²SCAN+rVV10", "program": "dft", "known_error": "In our tests on 74 crystals, 83 quadrupole couplings of various elements lay typically 10% from the measured ones, and within 25% four times in five, though small ones can be far off."}, "notes": ["The gradients are for atoms at rest. Vzz is the tensor's principal value of largest size. A coupling is the size of eQVzz/h, for the isotope's tabulated quadrupole moment Q (Stone, IAEA, INDC(NDS)-0833, 2021). A site's number counts its element's sites in the structure's order.", "Spin–orbit coupling is left out, which can move the gradients at and beside W and Te. In our tests it moved some heavy elements' by next to nothing, and Bi's in Bi₂Se₃ by over half.", "We haven't compared a gradient at W with measurement, so the known error doesn't cover it.", "The remaining notes are on the crystal's structure and ground state.", "Without spin–orbit coupling, a narrow gap in r²SCAN+rVV10 of a compound of Sb, Te, Hg or Tl can be too wide as well as too narrow."], "values": {"sites": {"W": {"Vzz_1e21_V_per_m2": -19.5, "asymmetry": 0.0}, "Mo1": {"Vzz_1e21_V_per_m2": -8.01, "asymmetry": 0.0, "Vzz_axis": "along c", "isotope": "95Mo", "quadrupole_coupling_size_MHz": 4.26, "highest_NQR_line_MHz": 1.28}, "Mo2": {"Vzz_1e21_V_per_m2": -3.45, "asymmetry": 0.0, "Vzz_axis": "along c", "isotope": "95Mo", "quadrupole_coupling_size_MHz": 1.84, "highest_NQR_line_MHz": 0.551}, "Te1": {"Vzz_1e21_V_per_m2": -19.9, "asymmetry": 0.0}, "Te2": {"Vzz_1e21_V_per_m2": -19.4, "asymmetry": 0.0}, "Se1": {"Vzz_1e21_V_per_m2": -11.1, "asymmetry": 0.0}, "Se2": {"Vzz_1e21_V_per_m2": -11.4, "asymmetry": 0.0}, "Se3": {"Vzz_1e21_V_per_m2": -9.65, "asymmetry": 0.0}, "Se4": {"Vzz_1e21_V_per_m2": -9.42, "asymmetry": 0.0}}}, "structure": {"cell": {"a": 3.375, "c": 20.897}, "sites": [["W", "1a", 0, 0, 0], ["Mo", "1b", "1/3", "2/3", 0.3109], ["Mo", "1b", "1/3", "2/3", 0.6703], ["Te", "1a", 0, 0, 0.5813], ["Te", "1a", 0, 0, 0.7593], ["Se", "1a", 0, 0, 0.2327], ["Se", "1a", 0, 0, 0.3891], ["Se", "1b", "1/3", "2/3", 0.0784], ["Se", "1b", "1/3", "2/3", 0.9215]], "relaxed_in": "r²SCAN+rVV10", "starting_structure": "a calculated one from the Alexandria database"}, "ground_state": {"method": "r²SCAN+rVV10", "program": "dft", "energy_above_hull_meV_per_atom": 39, "magnetic_order": "none"}, "notes_on_the_results": {"notes": ["By Löwdin's projections, Mo1's d orbitals hold 5.21 electrons, and dxy + dx²−y² − (dxz + dyz)/2 − dz² is −0.01, with z along the axis of Vzz; Mo2's d orbitals hold 5.52 electrons, and dxy + dx²−y² − (dxz + dyz)/2 − dz² is +0.07, with z along the axis of Vzz. These counts move charge from anions to cations, so they compare only between sites with like neighbours, and to about 0.03 electron. A positive imbalance makes Vzz more positive, but uneven p orbitals, which aren't counted, often outweigh it."]}, "run_times": {"this_property": ["r²SCAN+rVV10 single point with electric field gradients (9 atoms, 242 k-points): 33 s on 4 vCPUs (AMD EPYC).", "r²SCAN+rVV10 single point (9 atoms, 242 k-points): 39 s on 4 vCPUs (AMD EPYC).", "Together these used 4.8 vCPU-minutes."]}}